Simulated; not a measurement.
{"formula": "BiAl2BO6", "space_group": "C2/c", "property": "band gap under pressure", "method": {"name": "r²SCAN, from cells of slightly less and more volume with the shape and atoms relaxed, at 0 K", "program": "dft", "known_error": "In our tests of r²SCAN on nine mostly stiff crystals without moments, the gap's dE/d ln V was on average 1.0 eV from the measured one and its dE/dP 7 meV per GPa, though a soft crystal's error per GPa can be many times that."}, "notes": ["The slopes leave out spin–orbit coupling, which can change them.", "The remaining notes are on the crystal's structure and ground state.", "With spin–orbit coupling a gap in r²SCAN is usually too narrow, so it needn't be nearer the real one than the gap without."], "caution": "Some of these results are doubtful; see the notes after them.", "values": {"gap_slope_with_pressure_meV_per_GPa": 10.8, "gap_slope_with_log_volume_eV": -1.31, "least_direct_gap_slope_with_log_volume_eV": null, "hydrostatic_bulk_modulus_GPa": 122}, "structure": {"cell": {"a": 10.354, "b": 8.589, "c": 5.941, "beta": 119.38}, "sites": [["Bi", "4e", 0, 0.1912, 0.25], ["Al", "8f", 0.2045, 0.432, 0.147], ["B", "4e", 0, 0.8141, 0.25], ["O", "8f", 0.0886, 0.2771, 0.9822], ["O", "8f", 0.1019, 0.0899, 0.7], ["O", "8f", 0.1706, 0.4212, 0.4162]], "relaxed_in": "r²SCAN", "starting_structure": "a calculated one from the Alexandria database"}, "ground_state": {"method": "r²SCAN", "program": "dft", "energy_above_hull_meV_per_atom": 96, "band_gap_eV": 3.91, "band_gap_with_spin_orbit_eV": 3.39, "magnetic_order": "none"}, "notes_on_the_results": {"notes": ["With 2% less and more volume (steps of 0.02 in ln V), and the shape and atoms relaxed, the pressure changes by +2.63 and −2.23 GPa, which is a bulk modulus of 122 GPa. Each 1% of volume changes a by 0.41%, b by 0.45% and c by 0.21%, and the angles too.", "The r²SCAN gap changes by +30 meV when squeezed and by −22 meV when stretched, so dE/d ln V is −1.31 eV and dE/dP is 10.8 meV per GPa.", "The least direct gap changes by +19 meV when squeezed and by −8 meV when stretched. Those make no single slope. The squeezed side alone gives a dE/d ln V of −0.97 eV and the stretched side −0.42, and neither counts as a result.", "A small strain leads to a lower energy, so the structure may be unstable, and these results are for it with its symmetry kept.", "The remaining notes are on the crystal's structure and ground state.", "Without spin–orbit coupling, a wide gap in r²SCAN of an oxide of Bi is typically within about 10% of the measured edge of absorption."]}, "run_times": {"this_property": ["r²SCAN relaxation in a fixed cell, 9 runs (20 atoms, 180 k-points): from 13 s (4 steps) to 40 s (5 steps) on 16 vCPUs, summing to 3.1 min.", "r²SCAN single point with band energies, 3 runs (20 atoms, 45 k-points, bands at 47 k-points): 6 to 8 s each on 16 vCPUs (AMD EPYC), summing to 21 s.", "Together these used 55 vCPU-minutes."]}}